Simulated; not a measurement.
{"formula": "CaMgIr2Ga2", "space_group": "P-3m1", "property": "plasma frequency and Fermi velocity", "method": {"name": "r²SCAN", "program": "The DFT code and BoltzTraP2 26.3.1", "known_error": "In our tests on 28 metals, its plasma frequencies missed the measured ones by 13% in the median and were mostly too high, most of all in the magnets Fe and FeSn, at 1.7 and 2.6 times the measured."}, "notes": ["BoltzTraP2 interpolated the bands from 238 irreducible k-points. The sums over the Fermi surface are at 300 K, without spin–orbit coupling. The plasma frequency is Drude's, unscreened. All electrons are taken to have one mean free path λ, which isn't calculated. Correlations that make electrons heavier are left out."], "structure": {"cell": {"a": 4.285, "c": 6.89}, "sites": [["Ca", "1a", 0, 0, 0], ["Mg", "1b", 0, 0, 0.5], ["Ir", "2d", "1/3", "2/3", 0.3385], ["Ga", "2d", "1/3", "2/3", 0.7164]], "relaxed_in": "r²SCAN", "starting_structure": "a calculated one from the Alexandria database"}, "values": {"plasma_frequency_eV": 4.53, "rms_fermi_velocity_1e5_m_per_s": 6.84, "resistivity_times_mean_free_path_1e-16_ohm_m2": 16.8, "lowest_plasma_frequency_eV": 2.41, "highest_plasma_frequency_eV": 5.28, "resistivity_times_mean_free_path_along_best_axis_1e-16_ohm_m2": 12.6, "resistivity_times_mean_free_path_along_worst_axis_1e-16_ohm_m2": 50.9}, "ground_state": {"method": "r²SCAN", "program": "dft", "energy_above_hull_meV_per_atom": 28, "magnetic_order": "none"}, "notes_on_the_results": {"notes": ["The plasma frequency is 5.28 eV in the ab plane and 2.41 along c, with a root mean square of 4.53. On their own k-mesh, these sums have 0.31 states per eV and atom at the Fermi level.", "The resistivity times λ is 12.6 × 10⁻¹⁶ Ω m² in the ab plane and 50.9 along c, with a harmonic mean of 16.8."]}, "run_times": {"this_property": ["r²SCAN single point with band energies, 2 runs (6 atoms, 450 k-points): 14 s (bands at 94 k-points) and 22 s (bands at 238 k-points) on 4 vCPUs (AMD EPYC).", "r²SCAN single point with band energies (6 atoms, 450 k-points, bands at 320 k-points): 8 s on 16 vCPUs (AMD EPYC).", "BoltzTraP2, band interpolation and Boltzmann transport, 2 runs (6 atoms, 3 bands): 4 s (94 irreducible k-points) and 5 s (238 irreducible k-points) on 4 vCPUs (AMD EPYC).", "Together these used 5.1 vCPU-minutes."]}}